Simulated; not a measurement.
{"formula": "Y3MgAlS7", "space_group": "P6_3", "property": "large polarons", "method": {"name": "r²SCAN, by Fröhlich's model and Feynman's solution of it, from the band masses, the Born charges and the vibrations at Γ", "program": "dft", "known_error": "In our tests on six simple semiconductors and halides, the electrons' coupling lay within 20% of the value that follows from measurements in five (listed by Devreese, arXiv:cond-mat/0004497) and was half of it in CuCl (whose measured phonon we took from memory), and holes, edges of d or f bands and compounds of Pb, Bi or Po weren't tested."}, "notes": ["Masses are in electron masses, at the polar phonons' energy from each band edge, and α is the Fröhlich coupling. The model leaves out short-range forces, which can trap a carrier whatever its α.", "Here k is in the reciprocal vectors of the cell that is given.", "The remaining notes are on the crystal's structure and ground state.", "The gap in r²SCAN is typically 20 to 30% too narrow, by our tests."], "structure": {"cell": {"a": 9.7, "c": 6.163}, "sites": [["Y", "6c", 0.1521, 0.3811, 0], ["Mg", "2a", 0, 0, 0.3305], ["Al", "2b", "1/3", "2/3", 0.4237], ["S", "2b", "1/3", "2/3", 0.7867], ["S", "6c", 0.0937, 0.5734, 0.2677], ["S", "6c", 0.1054, 0.2428, 0.5907]], "relaxed_in": "r²SCAN", "starting_structure": "a guess, made by putting other elements into another crystal's structure, and relaxing or resizing it with learned potentials"}, "values": {"electron_frohlich_coupling": 2.31, "electron_polaron_binding_meV": 94, "electron_polaron_mass_m_e": 2.3, "hole_frohlich_coupling": 1.71, "hole_polaron_binding_meV": 69, "hole_polaron_mass_m_e": 1.4, "mean_longitudinal_polar_phonon_meV": 39}, "ground_state": {"method": "r²SCAN", "program": "dft", "energy_above_hull_meV_per_atom": 18, "magnetic_order": "none"}, "notes_on_the_results": {"notes": ["ε∞ is 6.06 and ε₀ is 15.0, and 1/ε∞ − 1/ε₀, as a mean over directions, is 0.0983. The longitudinal polar modes that screen most lie between 25 and 60 meV.", "Electrons, at a point near k = (0.3, 0.35, 0.41): the conductivity mass is 1.5, and α uses ⟨√m⟩² = 1.6. Summed over the polar modes, α is 2.31, and with a mean phonon of 39 meV the length √(ħ/2mω) is 7.9 Å. The polaron is bound by 94.0 meV, and its mass is 2.3.", "Holes, at Γ: the conductivity mass is 1.0, and α uses ⟨√m⟩² = 0.85, over 2 bands. Summed over the polar modes, α is 1.71, and with a mean phonon of 39 meV the length √(ħ/2mω) is 10.6 Å. The polaron is bound by 69.0 meV, and its mass is 1.4. The bands' mixing, which is left out, would make the polaron heavier. By direction and band, the masses run from about 0.28 to 1.8 or more, so one mass stands for them only roughly."]}, "run_times": {"this_property": ["r²SCAN DFPT Γ-point phonons, permittivity and Born charges with their ground state (24 atoms, 36 k-points, further k-points of its own for the field's response): 2.3 min on 16 vCPUs (Intel Xeon).", "r²SCAN single point with band energies, 2 runs (24 atoms, 36 k-points): 15 s (bands at 49 k-points) and 86 s (bands at 393 k-points) on 16 vCPUs.", "r²SCAN single point with band energies (24 atoms, 36 k-points, bands at 1 k-point): 15 s on 4 vCPUs (AMD EPYC).", "Together these used 65 vCPU-minutes."]}}